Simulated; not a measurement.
{"formula": "Y2MnIr3Ge4", "space_group": "P-4m2", "property": "altermagnetism and spin splitting", "method": {"name": "r²SCAN", "program": "dft", "known_error": "Its classing of a given order agreed with a second analysis for all 137 antiferromagnets in our tests, so it is as sure as the calculated order and structure."}, "notes": ["In the calculated order, spins are opposed in half of the Mn–Mn pairs at 4.14 Å and in all at 5.85 Å. The real crystal's pattern can be another.", "The values leave out spin–orbit coupling.", "The remaining notes are on the crystal's structure and ground state.", "r²SCAN can give a metal moments that are too large, or that the real one lacks, and can choose the wrong order."], "values": {"is_altermagnet": false, "largest_spin_moment_within_a_sphere_μB": 3.6}, "structure": {"cell": {"a": 4.137, "c": 10.442}, "sites": [["Y", "2g", 0, 0.5, 0.2542], ["Mn", "1a", 0, 0, 0], ["Ir", "1b", 0.5, 0.5, 0], ["Ir", "2g", 0, 0.5, 0.6277], ["Ge", "1c", 0.5, 0.5, 0.5], ["Ge", "1d", 0, 0, 0.5], ["Ge", "2g", 0, 0.5, 0.8601]], "relaxed_in": "r²SCAN", "starting_structure": "a calculated one from the Alexandria database"}, "ground_state": {"method": "r²SCAN", "program": "dft", "energy_above_hull_meV_per_atom": 43, "magnetic_order": "antiferromagnetic"}, "notes_on_the_results": {"notes": ["It isn't an altermagnet, since a translation takes one spin's atoms to the other's, which makes the two spins' bands the same at every k-point. None of the orders that were searched is one."]}}